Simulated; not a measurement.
{"formula": "Nb12AuAl3", "space_group": "Pmmm", "property": "Mössbauer parameters", "of": {"nucleus": "197Au"}, "method": {"name": "r²SCAN", "program": "dft", "known_error": "Those of linear gold(I) were 11 to 38% too small, and those of square-planar gold(III) up to 1.9 mm/s off, most of all where the measured one is near zero."}, "notes": ["Spin–orbit coupling is left out, which can move the gradients at and beside Au. In our tests it moved some heavy elements' by next to nothing, and Bi's in Bi₂Se₃ by over half.", "The line was fitted to shifts from −1.47 to +2.45 mm/s, so one outside that range may be further off."], "values": {"sites": {"Au": {"isomer_shift_mm_per_s": null, "quadrupole_splitting_mm_per_s": 0.53, "Vzz_1e21_V_per_m2": 4.87, "asymmetry": 0.42, "Vzz_axis": "along c"}}}, "structure": {"cell": {"a": 5.183, "b": 5.207, "c": 10.374}, "sites": [["Nb", "2m", 0, 0.251, 0], ["Nb", "2n", 0, 0.2455, 0.5], ["Nb", "2s", 0.5, 0, 0.1224], ["Nb", "2s", 0.5, 0, 0.3713], ["Nb", "4x", 0.2463, 0.5, 0.2514], ["Au", "1f", 0.5, 0.5, 0], ["Al", "1h", 0.5, 0.5, 0.5], ["Al", "2q", 0, 0, 0.2509]], "relaxed_in": "r²SCAN", "starting_structure": "a calculated one from the Alexandria database"}, "ground_state": {"method": "r²SCAN", "program": "dft", "energy_above_hull_meV_per_atom": 23, "magnetic_order": "none"}, "notes_on_the_results": {"notes": ["The parameters are for atoms at rest. Velocities are for the γ ray of 77.3 keV. The splitting has the sign of eQVzz, for the ground level's tabulated quadrupole moment Q of +547 mb (Stone, IAEA, INDC(NDS)-0833, 2021).", "At Au the isomer shift comes out as +5.46 mm/s.", "By Löwdin's projections in the DFT code, Au's d orbitals hold 9.36 electrons, and dxy + dx²−y² − (dxz + dyz)/2 − dz² is 0.00, with z along the axis of Vzz. These counts move charge from anions to cations, so they compare only between sites with like neighbours, and to about 0.03 electron. A positive imbalance makes Vzz more positive, but uneven p orbitals, which aren't counted, often outweigh it.", "The isomer shift is against a source in Pt, from the density at the nucleus by a straight line that is fitted to the measured shifts of 12 sites. It misses those by nearly a fifth of their range, so the shift isn't given as a value."]}, "run_times": {"this_property": ["r²SCAN single point with electric field gradients (16 atoms, 648 k-points): 7.0 min on 4 vCPUs (Intel Xeon).", "r²SCAN single point with electric field gradients on a coarser k-mesh as a check (16 atoms, 320 k-points): 65 s on 4 vCPUs (Intel Xeon).", "r²SCAN single point (16 atoms, 320 k-points): 16 s on 16 vCPUs (AMD EPYC).", "Together these used 37 vCPU-minutes."]}}